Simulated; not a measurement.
{"formula": "Ba2Ni2Zn", "space_group": "C2/m", "property": "plasma frequency and Fermi velocity", "method": {"name": "r²SCAN+rVV10", "program": "The DFT code and BoltzTraP2 26.3.1", "known_error": "In our tests on 28 metals, its plasma frequencies missed the measured ones by 13% in the median and were mostly too high, most of all in the magnets Fe and FeSn, at 1.7 and 2.6 times the measured."}, "notes": ["BoltzTraP2 interpolated the bands from 4340 irreducible k-points. The sums over the Fermi surface are at 300 K, without spin–orbit coupling. The plasma frequency is Drude's, unscreened. All electrons are taken to have one mean free path λ, which isn't calculated. Correlations that make electrons heavier are left out.", "These are the figures of the magnetic order that is given, and can change much with that order."], "caution": "The crystal's structure or ground state is in some doubt; see the notes after the results.", "values": {"plasma_frequency_eV": 2.96, "rms_fermi_velocity_1e5_m_per_s": 3.39, "resistivity_times_mean_free_path_1e-16_ohm_m2": 20.9, "lowest_plasma_frequency_eV": 1.6, "highest_plasma_frequency_eV": 3.48, "resistivity_times_mean_free_path_along_best_axis_1e-16_ohm_m2": 15.9, "resistivity_times_mean_free_path_along_worst_axis_1e-16_ohm_m2": 53.8}, "structure": {"cell": {"a": 7.312, "b": 4.234, "c": 9.72, "beta": 109.36}, "sites": [["Ba", "4i", 0.2134, 0, 0.7227], ["Ni", "4i", 0.348, 0, 0.0334], ["Zn", "2a", 0, 0, 0]], "relaxed_in": "r²SCAN+rVV10", "starting_structure": "a calculated one from the Alexandria database"}, "ground_state": {"method": "r²SCAN+rVV10", "program": "dft", "energy_above_hull_meV_per_atom": null, "magnetic_order": "antiferromagnetic"}, "notes_on_the_results": {"notes": ["The plasma frequency is 3.48 eV along b, 3.40 along a and 1.60 normal to the ab plane, with a root mean square of 2.96. On their own k-mesh, these sums have 0.83 states per eV and atom at the Fermi level.", "The resistivity times λ is 15.9 × 10⁻¹⁶ Ω m² along a, 16.1 along b and 53.8 normal to the ab plane, with a harmonic mean of 20.9.", "The remaining notes are on the crystal's structure and ground state.", "The crystal's relaxation began in space group R-3m with 5 atoms in the primitive cell, and didn't keep that symmetry.", "Each spin is spread over several atoms or lies between them. The spin density's absolute value adds up to 0.76 μB per formula unit, and the moments within atomic spheres, without their signs, to 0.09. The state that counts as parallel spins has a net moment of 0.99 μB per formula unit. DFT often gives a metal weak moments that the real one lacks, so this one's may not be real.", "Against the structure on which the magnetic orders were first compared, the lowest one's relaxation strains the crystal by up to 9.2% and shifts atoms by up to 0.47 Å."]}, "run_times": {"this_property": ["r²SCAN+rVV10 single point with band energies (10 atoms, 392 k-points, bands at 82 k-points, spin-polarised): 2.3 min on 4 vCPUs (Intel Xeon).", "r²SCAN+rVV10 single point with band energies, 16 runs (10 atoms, 392 k-points, spin-polarised): from 61 s (bands at 320 k-points) to 4.5 min (bands at 598 k-points) on 16 vCPUs (Intel Xeon), summing to 34 min.", "BoltzTraP2, band interpolation and Boltzmann transport, 4 runs (10 atoms, 16 bands): from 4 s (82 irreducible k-points) to 14 s (1,497 irreducible k-points) on 4 vCPUs (AMD EPYC), summing to 28 s.", "BoltzTraP2, band interpolation and Boltzmann transport (10 atoms, 16 bands, 4,340 irreducible k-points): 62 s on 32 vCPUs (AMD EPYC).", "Together these used 9.7 vCPU-hours."]}}